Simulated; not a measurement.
{"material": "amorphous C₈₀B₁₅Si₅ at 2.049 g/cm³", "nominal_atomic_percent": {"B": 15.0, "C": 80.0, "Si": 5.0}, "how_its_cells_were_made": "Learned potentials (NEPs) cooled 6 melts of about 102 atoms (starting temperature 4100 to 4400 K) at 36 to 150 K/ps, at the stated density. Of several coolings of each, the amorphous one of lowest energy was annealed by the learned potential PET-MAD. The amorphous ones were 4 from NEP89. VASP, in r²SCAN+rVV10 without spin, then relaxed each glass's atoms at 0 K. Springs hindered gas molecules from forming while it was hot. The density is an input. So fast a quench leaves far more dangling bonds than a real film has, and the composition may really crystallise or unmix.", "cells": 4, "density": {"method": "It's an input.", "g_per_cm3": 2.05}, "pressure": {"method": "The static pressure at that density, in r²SCAN+rVV10 by our DFT code.", "known_error": "It was within 1.5 GPa of VASP's in 19 films. It depends on the quench, and isn't a prediction of a deposited film's stress.", "gpa": -2.4}, "thermal_conductivity": {"method": "Calculated by the harmonic theory of Allen and Feldman, in r²SCAN+rVV10 without spin, by our plane-wave PAW DFT code. That relaxed each cell's atoms again at its volume, to 0.003 eV/Å, and found its force constants by perturbation theory, at 500 eV and the k-point (¼, ¼, ¼). They were interpolated to 4×4×4 wavevectors. The long-ranged forces of the Born charges are left out in every cell, where the filled and empty levels at that k-point, which may be a defect's, lie within 0.5 eV, and the levels there are smeared by 0.05 eV. A mode's diffusivity sums its couplings to the others by the heat flux, and we gave that sum's delta function a Gaussian's standard deviation of 2.3 to 2.5 meV, which is four spacings of the lower half of the modes. The modes have Bose–Einstein statistics, and the structure is frozen at every temperature. Anharmonicity, the long free paths of sound waves, any electrons' heat and a film's interfaces are left out.", "known_error": "It failed its check, and can read far too low. For 17 films of silicon nitride, silicon and carbon at room temperature, it gave a median 0.7 of the measured value, and 0.4 to 1.0 for eight in ten. It told them apart no better than one constant does. Hydrogenated silicon came out at a third of the measured value, and a bulk diamond-like carbon at under a tenth. Three carbon films read 0.8 to 1.5 at room temperature, and 0.4 to 0.9 at 100 K.", "numerical_tests": "In tests on ten networks' cells, more k-points moved the value at 300 K by 1% or less, and the Born charges' forces by up to 3%. Twice the atoms raised silicon's by 11%. VASP's force constants, with our own sum, agreed within about 1% in one cell.", "cautions": ["Some of these results are doubtful; see the notes after them."], "at_300_k_w_per_m_k": 1.59, "its_standard_error_over_the_cells": 0.06, "by_cell_at_300_k_w_per_m_k": {"1": 1.62, "2": 1.55, "3": 1.75, "4": 1.44}, "thermal_diffusivity_at_300_k_mm2_per_s": 0.928, "by_temperature_w_per_m_k": {"100 K": 0.441, "150 K": 0.774, "200 K": 1.09, "250 K": 1.36, "300 K": 1.59, "400 K": 1.93, "500 K": 2.15, "600 K": 2.29}, "notes_on_the_results": {"cautions": ["In cells 2, 3 and 4, halving or doubling the Gaussian changes the value at 100 K by 10 to 15%."]}}, "minimum_thermal_conductivity": {"method": "Cahill and Pohl's formula, for comparison, with the speeds of sound from Voigt's averages of VASP's r²SCAN+rVV10 elastic constants. For those a learned potential proposed how the ions follow a strain.", "known_error": "For 17 films, the value at 300 K was a median 0.75 of the measured one, and 0.55 to 1.5 for eight in ten. It told them apart no better than one constant does.", "longitudinal_and_transverse_speeds_km_per_s": [11.1, 6.37], "at_300_k_w_per_m_k": 1.7, "at_high_temperature_w_per_m_k": 2.8}, "thermodynamics": {"method": "Our harmonic sums over the same r²SCAN+rVV10 modes of our DFT code, at constant volume.", "known_error": "They weren't checked against measurements. They leave out anharmonicity, expansion, the glass transition and the configurational entropy.", "heat_capacity_j_per_g_k": {"100 K": 0.171, "150 K": 0.337, "200 K": 0.512, "250 K": 0.681, "300 K": 0.837, "400 K": 1.1, "500 K": 1.3, "600 K": 1.45}, "vibrational_entropy_at_300_k_j_per_k_and_mole_of_atoms": 7.24, "zero_point_energy_mev_per_atom": 147.0}, "vibrations": {"method": "Our sums over the same harmonic r²SCAN+rVV10 modes and Allen–Feldman diffusivities of our DFT code, with the cells pooled. A participation ratio is 1 where all atoms share a mode's energy equally.", "known_error": "They weren't checked against measurements. In four cells of various glasses, VASP's wavenumbers agreed within about 5 cm⁻¹ (root mean square). So small a cell describes the lowest band poorly, and overstates a localised mode's participation ratio.", "columns": ["per cent of the modes", "their mean diffusivity in mm²/s", "per cent of the conductivity at 300 K", "their mean participation ratio at Γ"], "by_wavenumber_per_cm": {"0 to 200": [5.5, 1.448, 19.6, 0.38], "200 to 400": [14.8, 1.043, 32.9, 0.4], "400 to 600": [17.2, 0.903, 25.0, 0.48], "600 to 800": [18.9, 0.734, 15.2, 0.48], "800 to 1000": [10.7, 0.676, 4.9, 0.37], "1000 to 1200": [11.2, 0.447, 1.9, 0.32], "1200 to 1400": [13.6, 0.156, 0.4, 0.24], "1400 to 1600": [7.3, 0.069, 0.1, 0.11], "1600 to 1800": [0.4, 0.005, 0.0, 0.04], "1800 to 2000": [0.1, 0.0, 0.0, 0.02], "2000 to 2200": [0.2, 0.0, 0.0, 0.02]}}, "notes_on_the_results": {"remarks": ["2 of the 6 melts ended with crystallites or stacked layers, and are left out."]}, "run_times": ["r²SCAN+rVV10 relaxation, perturbation theory and Allen–Feldman sums in our DFT code, 4 runs (97 to 104 atoms): 365 to 484 s each on 16 vCPUs (AMD EPYC)."]}